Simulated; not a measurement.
{"formula": "Li2BiPaO6", "space_group": "R-3", "property": "relaxed structure and formation energy", "method": {"name": "r²SCAN", "program": "dft", "known_error": "On compounds of Pa to Cm in our tests, with or without rVV10, it missed over 50 measured formation enthalpies by 0.07 to 0.08 eV per atom and 147 volumes by 2.2% on average. Its competing phases and elements may have used any of our builds. Put on one zero, their energies agreed within 0.13 meV per atom in nine of ten, but about one magnetic run in fifty ended in another state."}, "notes": ["The values with spin–orbit coupling rest on a further run, with no atom moved. All the others leave it out. With Pa to Cm we haven't tested the coupling's effect on the formation energy against measurement, and it can differ much between functionals and between programs.", "The hull is built from a list of measured and predicted phases of these elements, in the same method. Most of those were relaxed by a learned potential and then loosely by DFT, which in a few left the potential's cell as it was.", "In our tests the cohesive energies of Th to Cm missed by up to 1 eV per atom.", "Without spin–orbit coupling, which lowers free atoms of Tl, Pb, Bi and Po, the cohesive energy is too high.", "The formation energy is relative to bcc Li, rhombohedral Bi, tetragonal Pa and O₂ molecules.", "Our list of phases has no other structure of this formula, so none was compared.", "Few compounds of Pa have been made, so a missing competing phase is likelier than usual.", "Protactinium has no stable isotope, so this crystal is radioactive.", "Where empty 5f levels set the gap, that in r²SCAN can be far narrower than a hybrid functional's, and we haven't tested it against measurement."], "structure": {"cell": {"a": 5.338, "c": 15.204}, "sites": [["Li", "6c", 0, 0, 0.285], ["Bi", "3a", 0, 0, 0], ["Pa", "3b", 0, 0, 0.5], ["O", "18f", 0.0028, 0.3568, 0.2552]], "relaxed_in": "r²SCAN", "before_relaxation": {"source": "a calculated one from the Alexandria database", "space_group": "R-3", "cell": {"a": 5.427, "c": 15.306}, "sites": [["Li", "6c", 0, 0, 0.285], ["Bi", "3a", 0, 0, 0], ["Pa", "3b", 0, 0, 0.5], ["O", "18f", 0.0064, 0.3607, 0.2545]]}}, "values": {"formation_energy_eV_per_atom": -2.354, "energy_above_hull_meV_per_atom": 25, "cohesive_energy_eV_per_atom": 5.24, "band_gap_eV": 2.31, "gap_is_direct": false, "least_direct_gap_eV": 2.64, "density_g_per_cm3": 7.3, "volume_Å3_per_atom": 12.51, "magnetic_order": "none", "formation_energy_with_spin_orbit_eV_per_atom": -2.319, "band_gap_with_spin_orbit_eV": 2.24, "least_direct_gap_with_spin_orbit_eV": 2.6, "dimensions_of_bonding": 3, "is_polar": false, "nearest_neighbours_Å": {"Li–O": 1.95, "Bi–O": 2.1, "Pa–O": 2.18}, "neighbours": {"Li": "6 O (3 at 1.95 and 3 at 2.57 Å) [LiO₆ octahedron, uneven bonds, angles 70 to 115°]", "Bi": "6 O at 2.10 Å [BiO₆ octahedron]", "Pa": "6 O at 2.18 Å [PaO₆ octahedron, angles 86 to 94°]", "O": "2 Li at 1.95 and 2.57 Å, 1 Bi at 2.10 Å and 1 Pa at 2.18 Å"}, "shortest_distances_of_other_pairs_Å": {"Li–Bi": 3.17, "Li–Pa": 3.27, "Li–Li": 3.41, "Bi–Pa": 3.99}, "lowest_mixture_of_other_formulas": [{"formula": "Li3BiO4", "space_group": "P4_2/mnm", "share_of_atoms": 0.4, "formation_energy_eV_per_atom": -1.675, "structure_is_from": "the Materials Project"}, {"formula": "BiPaO4", "space_group": "R-3m", "share_of_atoms": 0.3, "formation_energy_eV_per_atom": -2.845, "structure_is_from": "our own calculations"}, {"formula": "LiPaO3", "space_group": "Cmcm", "share_of_atoms": 0.25, "formation_energy_eV_per_atom": -3.414, "structure_is_from": "our own calculations"}, {"formula": "O2", "space_group": "C2/m", "share_of_atoms": 0.05, "formation_energy_eV_per_atom": -0.028, "structure_is_from": "the Materials Project"}], "energy_above_that_mixture_meV_per_atom": 25}, "notes_on_the_results": {"notes": ["DFT reaches this structure both by itself and after a learned potential has taken the relaxation's first steps. No distortion of lower symmetry was looked for, except any that an order of spins or orbitals brings, so the crystal may be unstable against one.", "Through its 6 O, Li shares a face with 1 Pa, edges with 3 Li and 3 Bi, and corners with 3 Pa. Through its 6 O, Bi shares edges with 6 Li, and corners with 6 Pa. Through its 6 O, Pa shares faces with 2 Li, and corners with 6 Li and 6 Bi.", "No moments survive from a start with parallel spins.", "The band gap is indirect, from the zone-boundary point k = (0.5, 0, 0.5) to the zone-boundary point k = (0, 0.5, 1). The least direct gap lies at a point near k = (0.31, 0.15, 1.14). Here k is in the reciprocal axes of the conventional cell."]}, "run_times": {"relaxation_and_ground_state": ["The learned potential PET-MAD, first guess at the structure, which DFT may not use (10 atoms): 15 s on 4 vCPUs (AMD EPYC).", "r²SCAN single point, 4 runs (10 atoms): from 3 s (4×4×4 k-mesh) to 11 s (7×7×7 k-mesh) on 4 vCPUs (AMD EPYC), summing to 28 s.", "r²SCAN relaxation, 2 runs (10 atoms): 12 s (4×4×4 k-mesh, 5 steps) and 15 s (81 k-points, 6 steps) on 4 vCPUs (AMD EPYC).", "r²SCAN single point with band energies, 3 runs (10 atoms, 81 k-points): from 5 s (bands at 44 k-points) to 7 s (bands at 92 k-points) on 4 vCPUs (AMD EPYC), summing to 18 s.", "r²SCAN+SOC single point with band energies (10 atoms, 4×4×4 k-mesh, bands at 11 k-points): 7 s on 4 vCPUs (AMD EPYC).", "Together these used 6.3 vCPU-minutes."]}}